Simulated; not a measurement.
{"film": "amorphous In–Ga–Zn oxide (In:Ga:Zn = 3:1:1)", "defect": "two H in an oxygen vacancy", "method": "Plane-wave PAW DFT in VASP 6.6.1, with the potentials In_d, Ga_d_GW, Zn, O and H, at 450 eV, in a periodic amorphous cell of about 72 metal atoms, made self-consistent at the one k-point (¼, ¼, ¼). Each run begins with a rough one in PBEsol, which in a charged cell gives a BRMIX warning, as it starts from neutral atoms. Every run is a single point at a structure that r²SCAN relaxed in our DFT code, in a cell that a learned potential had quenched. A defect's structure is a minimum from a search about one site. It needn't be the lowest there, nor its charge the stable one. The cell has one defect for about 100 O, and a uniform background cancels any charge. Its O are matched to the perfect film's by the least movement, which also names any vacant site, and a distance from the defect is from the nearest of that site and its H. r²SCAN and LAK are meta-GGAs, and HSE06 is a screened hybrid. A shift is a core electron's binding energy, as XPS sees it, less its element's mean in the perfect cell. An initial-state shift has no hole, and is that of the depth of r²SCAN's 1s level, for the metals too. A shift with the hole comes from the cost in total energy of taking an electron from one atom's O 1s, In 3d, Ga 2p or Zn 2p shell and out of the cell, while the valence electrons relax, without spin, and the atoms and the other core electrons are held. That cost less the 1s level's depth is set against its mean over eight O, or two atoms of that metal, drawn at random from the perfect cell, and the difference is added to the initial-state shift. A defect's cell is aligned with the perfect one on the levels of the half of the atoms that lie furthest from the defect. The atoms described are any hydroxyl's O, the nearest metal to any H on metal and, where electrons are trapped, the nearby metal or pair of metals whose spheres gain most s electrons in r²SCAN. Beside an H, those must also match the metals that hold the electrons in our DFT code. If that leaves no O or no metal, the most changed one is added, which is that within 4 Å whose 1s level the defect moves most, up or down. In, Ga and Zn count as bonded to O within 2.65, 2.35 and 2.5 Å, and to H within 2.45, 2.2 and 2.25, and H to O within 1.3.", "film's_making": "The film is modelled by 8 cubic, periodic and stoichiometric cells of 168 atoms, with no surface and no hydrogen of their own. A learned potential cooled each from a melt, at 10 K/ps from 1,900 to 700 K, at no pressure. r²SCAN relaxed the cells to zero pressure, though a cube keeps a shear stress of about 1 GPa, and aged them: it put a vacancy (neutral, and +2) or a proton at each O, or a hydride beside each metal atom, relaxed, undid that and relaxed again, and kept any form that was over 0.04 eV lower with no O–O or metal–metal bond. A wider search can still find lower ones. A sputtered or ALD film isn't made so, and its structure may differ.", "known_errors": "An initial-state shift can have the wrong sign beside a defect: in our first 450 or so defects, r²SCAN's hole added 0.4 to 1.0 eV at a hydroxyl, and took 0.3 to 1.0 eV from a metal with trapped electrons, 0.2 ± 0.1 from a hydride's metal and 0.1 ± 0.2 from an O beside a vacancy. Beside a charged defect that was alone, with no free carriers, the shifts would be roughly 0.2 eV higher for each positive charge and lower for each negative one, which can be 100% of them, and that isn't added. The few drawn atoms leave the zero of the shifts with a hole unsure by about 0.04 eV, or 8% of a shift of 0.5 eV. In five defects' cells, a cutoff of 600 eV or four k-points moved r²SCAN's shifts by at most 0.01 eV, or 2% of their mean size. Between gases, such shifts were within about 5% of those of PySCF with all electrons, though each metal had only two or three gases. No larger cell was tried, and no second code has repeated a film.", "lab_check": "Against hydroxyls' measured O 1s shifts in eight crystalline hydroxides and oxyhydroxides, r²SCAN's were 14% (0.16 eV) off on average, mostly too small, which passes our bar of 25%. LAK's and HSE06's were 12% off. In amorphous InGaZnO₄, ZnGa₂O₄ and ZnAl₂O₄, seven separations of O 1s from a metal's line, less the same in that metal's own oxide, were 92% (0.23 eV) off in r²SCAN, which misses that bar, though the sources themselves scatter by 0.1 to 0.3 eV. The shifts of metal–metal bonds in GaSe and InSe had the right sign and were 33% too small, but are too few for a test. No shift at a vacancy or a hydride was checked.", "series": "XPS shifts: pairs of H in oxygen vacancies in amorphous In–Ga–Zn oxide (In:Ga:Zn = 3:1:1)", "cell": {"name": "cell 1, site 124", "atoms_with_no_defect": "In42 Ga14 Zn14 O98", "side_Å": 13.01, "film's_density_g/cm³": 6.27}, "charge": "+2", "hydrogen_is": "one H on metal and a hydroxyl", "metals_about_the_vacant_site_in_the_perfect_film": "In3", "atoms_within_4_Å_of_the_defect_or_described_below,_by_their_numbers_in_this_cell,_xyz_in_Å": "the vacant site: 0.32 -0.33 0.59; H 167: 0.00 0.00 0.00; H 168: -2.18 -1.30 2.35; O 119: -2.32 -1.04 3.29; O 76: -2.34 -1.65 0.71; In 25: 1.57 -0.55 -0.75; In 21: -1.84 -0.17 -0.74; Zn 61: -4.01 -2.35 1.33; O 105: 1.47 1.00 2.32; In 22: -3.03 1.05 2.46; O 151: -4.53 -0.42 1.91; In 28: -1.16 -2.45 4.38; O 78: 2.69 -1.24 0.93; Zn 59: -1.26 -3.18 0.86; In 7: 1.83 -0.94 2.76; O 159: -0.78 -3.69 2.73; O 146: -1.17 -1.61 -2.13; O 70: 0.21 -3.17 -0.30; O 158: -1.64 1.43 -2.11; In 37: -4.90 -1.17 3.82; O 121: 1.50 0.54 -2.70; O 162: 2.95 1.16 -0.56; O 114: -4.77 -3.14 3.06; O 141: -1.20 1.96 2.47; O 156: 0.53 -1.12 4.41; O 147: -4.05 0.77 4.40; O 113: -3.24 1.29 0.20; O 106: 1.80 -2.09 -2.15; In 24: 2.56 2.34 1.22; Ga 45: 0.15 -2.98 -2.19; O 126: -2.73 -3.74 5.10; O 136: -1.78 -1.29 6.18; In 35: -0.09 1.89 -3.37; Ga 50: -3.08 0.18 5.91; In 9: -5.01 0.13 -0.06", "atoms": [{"line": "O 1s of atom 119", "is": "a hydroxyl's O", "neighbours_(and_how_many_O_each_metal_has)": "In at 2.13 Å (6 O), In at 2.35 Å (6 O), In at 2.63 Å (6 O); H at 0.991 Å", "from_the_defect_Å": 0.99, "in_the_perfect_film": "In at 2.06 Å (6 O), Zn at 2.17 Å (5 O), In at 2.21 Å (6 O), In at 2.36 Å (6 O)", "moved_from_there_Å": 0.43, "initial-state_shift_in_r²SCAN_eV": -0.04, "of_which_the_change_from_the_perfect_film_eV": 0.7, "shift_with_the_hole_eV": {"r²SCAN": 0.53, "LAK": 0.67, "HSE06": 0.52}}, {"line": "In 3d of atom 25", "is": "the nearest metal to an H on metal", "neighbours": "O at 2.09, 2.14, 2.20 and 2.24 Å; H at 1.82 Å; nearest metal Ga at 3.17 Å", "from_the_defect_Å": 1.82, "in_the_perfect_film": "O at 2.06, 2.07, 2.18, 2.18 and 2.18 Å; nearest metal In at 3.11 Å", "moved_from_there_Å": 0.22, "initial-state_shift_in_r²SCAN_eV": 0.4, "of_which_the_change_from_the_perfect_film_eV": 0.29, "shift_with_the_hole_eV": {"r²SCAN": 0.18, "LAK": 0.16, "HSE06": 0.18}}], "other_atoms_within_4_Å": {"columns": "the atom (and its neighbours), its distance from the defect in Å, its initial-state shift in r²SCAN, and the change in that from the perfect film, in eV", "rows": ["O 76 (InZn2, was InZn3) 1.68 -0.13 -0.07", "In 21 (5 O and 1 H, was 5 O) 1.99 0.12 0.02", "Zn 61 (4 O, was 5 O) 2.34 0.52 0.37", "O 105 (In3) 2.47 -0.39 -0.12", "In 22 (6 O) 2.50 0.08 -0.08", "O 151 (In3Zn) 2.54 -0.17 0.24", "In 28 (6 O) 2.55 -0.17 0.12", "O 78 (In3, was In4) 2.57 0.03 -0.16", "Zn 59 (4 O) 2.57 -0.47 -0.29", "In 7 (5 O, was 6 O) 2.72 -0.10 -0.40", "O 159 (In3Zn) 2.80 -0.11 -0.04", "O 146 (InGaZn2) 2.92 -0.29 -0.07", "O 70 (InGaZn) 2.98 -0.79 -0.01", "O 158 (In3) 3.03 -0.24 -0.12", "In 37 (6 O) 3.09 0.12 0.20", "O 121 (In4) 3.14 -0.13 -0.14", "O 162 (In4) 3.22 0.29 0.04", "O 114 (In2GaZn) 3.24 0.34 0.17", "O 141 (In2Zn) 3.33 -0.63 -0.33", "O 156 (In4) 3.42 0.19 0.10", "O 147 (In3Ga) 3.46 -0.08 0.04", "O 113 (In4) 3.49 0.38 -0.12", "O 106 (In2GaZn) 3.49 -0.22 -0.17", "In 24 (5 O) 3.54 0.00 -0.17", "Ga 45 (5 O) 3.71 -0.41 -0.17", "O 126 (In2Ga2) 3.72 0.31 0.11", "O 136 (In3Ga) 3.86 0.30 -0.04", "In 35 (5 O) 3.86 0.09 -0.15", "Ga 50 (5 O) 3.96 0.07 0.04", "In 9 (5 O) 3.98 -0.11 0.07"]}, "initial-state_shifts_in_r²SCAN_of_the_cell's_96_O_other_than_a_hydroxyl's": {"mean_change_from_the_perfect_film_of_the_18_within_4_Å_eV": -0.04, "greatest_eV": {"here": 0.98, "at_the_same_sites_in_the_perfect_film": 0.86}, "number_over_+0.8_eV": {"here": 2, "at_the_same_sites_in_the_perfect_film": 3}}, "rough_addition_to_the_shifts_beside_the_defect_if_it_were_alone,_with_no_background_or_free_carriers,_as_a_point_charge_in_the_film's_calculated_static_permittivity_eV": 0.37, "mean_seconds_for_one_hole_on_16_vCPUs,_with_the_last_two_starting_from_r²SCAN's_orbitals": {"the start in PBEsol": 232, "r²SCAN": 388, "LAK": 488, "HSE06": 2418}, "run_times": ["r²SCAN ground state, with core levels and field gradients, in VASP, 2 runs (168 to 169 atoms): 529 to 595 s each on 16 vCPUs (Intel Xeon).", "single points with a core hole in r²SCAN, then LAK, then HSE06, in VASP, 2 runs (169 atoms): 2,528 to 4,524 s each on 16 vCPUs (AMD EPYC).", "LAK ground state, with core levels and field gradients, in VASP (169 atoms): 1,026 s on 16 vCPUs (Intel Xeon).", "HSE06 ground state, with core levels and field gradients, in VASP (169 atoms): 3,447 s on 16 vCPUs (AMD EPYC)."]}